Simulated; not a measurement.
{"formula": "Bi3AsSe3", "space_group": "P2_1/m", "property": "Bader charges", "method": {"name": "r²SCAN+rVV10, with Bader's analysis of the density", "program": "our DFT code", "known_error": "In our tests on over 100 crystals, our DFT code's and VASP's mean charges of an element differed by 0.01 e in the median, and by about 0.3 e at most, in perchlorates, where our DFT code's match a calculation with all the electrons."}, "notes": ["Sites are numbered by element in the order of the structure's list, and are given only where an element's atoms differ by 0.05 e or more.", "A Bader charge is not an oxidation state: in a salt it's usually smaller, and in an alloy it also counts how the atoms share the space.", "Our own script averages the atoms' charges, and gives any maximum of the density on a bond between two like atoms of a non-metal or metalloid to those atoms.", "The values leave out spin–orbit coupling.", "The remaining notes are on the crystal's structure and ground state.", "Without spin–orbit coupling, the gap in r²SCAN+rVV10 of a compound of Pb, Bi or Po can be far wider than the real one, as it is in PbTe and Bi₂Te₃.", "With spin–orbit coupling a gap in r²SCAN+rVV10 is usually too narrow, so it needn't be nearer the real one than the gap without."], "values": {"mean_charges_e": {"Bi": 1.0, "As": -0.78, "Se": -0.74}, "charges_of_unlike_sites_e": {"Bi1": 0.99, "Bi2": 1.08, "Bi3": 0.93, "Se1": -0.76, "Se2": -0.68, "Se3": -0.78}, "mean_basin_volumes_Å3": {"Bi": 25.0, "As": 27.8, "Se": 34.8}}, "structure": {"cell": {"a": 8.431, "b": 4.177, "c": 11.841, "beta": 93.71}, "sites": [["Bi", "2e", 0.1283, 0.25, 0.3645], ["Bi", "2e", 0.1584, 0.25, 0.881], ["Bi", "2e", 0.6295, 0.25, 0.3508], ["As", "2e", 0.1361, 0.25, 0.6317], ["Se", "2e", 0.0947, 0.25, 0.1315], ["Se", "2e", 0.6019, 0.25, 0.1188], ["Se", "2e", 0.6404, 0.25, 0.6198]], "relaxed_in": "r²SCAN+rVV10", "starting_structure": "a calculated one from the Alexandria database"}, "ground_state": {"method": "r²SCAN+rVV10", "program": "our DFT code", "energy_above_hull_meV_per_atom": 59, "magnetic_order": "none"}, "run_times": {"this_property": ["Our DFT code, r²SCAN+rVV10 single point with Bader charges (14 atoms, 100 k-points): 17 s on 16 vCPUs (AMD EPYC)."]}}